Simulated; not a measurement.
{"formula": "Tl3Tb2SbSe6", "space_group": "C2/m", "property": "effective masses", "method": {"name": "r²SCAN+rVV10 without spin–orbit coupling or phonons, as the bare bands' conductivity masses, averaged over each edge's carriers at 300 K", "program": "Our DFT code and BoltzTraP2 26.3.1", "known_error": "We have no test with 4f electrons in the core, and in our tests against HSE06 with spin–orbit coupling, r²SCAN's mean masses were 8% off for the electrons of 12 semiconductors and 13% off for the holes of nine, which were mostly too light."}, "notes": ["A carrier's mass is the harmonic mean over directions.", "The distance to the next band is the least at one k-point, among the states within 0.1 eV of the edge.", "Spin–orbit coupling on its heavy atoms can change the masses markedly.", "Real 4f levels, which are left out, can lie within the gap, and then take the place of a band edge.", "Coordinates of k are in the reciprocal axes of the conventional cell.", "The remaining notes are on the crystal's structure and ground state.", "Tb is calculated as trivalent, with its 4f electrons held in the core, so their moment and levels are left out. Its PAW file is pslibrary's, regenerated with an added f projector that was set by agreement with VASP.", "Without spin–orbit coupling, a narrow gap in r²SCAN+rVV10 of a compound of Sb, Te, Hg or Tl can be too wide as well as too narrow.", "With spin–orbit coupling a gap in r²SCAN+rVV10 is usually too narrow, so it needn't be nearer the real one than the gap without.", "The ground state's values with spin–orbit coupling are our DFT code's without it, plus the changes that VASP finds in r²SCAN, since our DFT code can't add it with our PAW files that hold 4f electrons in the core."], "caution": "The crystal's structure or ground state is in some doubt; see the notes after the results.", "structure": {"cell": {"a": 7.2, "b": 12.478, "c": 7.998, "beta": 107.46}, "sites": [["Tl", "2a", 0, 0, 0], ["Tl", "4g", 0, 0.3318, 0], ["Tb", "4h", 0, 0.1666, 0.5], ["Sb", "2d", 0, 0.5, 0.5], ["Se", "4i", 0.2361, 0, 0.7087], ["Se", "8j", 0.2357, 0.3333, 0.707]], "relaxed_in": "r²SCAN+rVV10", "starting_structure": "a calculated one from the Alexandria database"}, "values": {"electron_mass_mₑ": 0.23, "electron_masses_by_direction_mₑ": {"at 3° from [10−1]": 0.12, "at 3° from [101]": 0.4, "along b": 0.46}, "electron_density_of_states_mass_mₑ": 0.27, "effective_density_of_conduction_states_at_300_K_per_cm3": 3.6e+18, "conduction_bottom_at": "zone-boundary point k = (0, 1, 0)", "distance_to_the_next_conduction_band_eV": 0.77, "hole_mass_mₑ": 0.4, "hole_masses_by_direction_mₑ": {"at 7° from c": 0.28, "at 7° from the normal to the bc plane": 0.49, "along b": 0.54}, "hole_density_of_states_mass_mₑ": 0.41, "effective_density_of_valence_states_at_300_K_per_cm3": 6.7e+18, "valence_top_at": "zone-boundary point k = (0, 0, 0.5)", "distance_to_the_next_valence_band_eV": 0.81}, "ground_state": {"method": "r²SCAN+rVV10", "program": "our DFT code", "energy_above_hull_meV_per_atom": 3, "magnetic_order_without_4f_moments": "none"}, "notes_on_the_results": {"notes": ["The remaining notes are on the crystal's structure and ground state.", "The ground state's band edges weren't searched for again with spin–orbit coupling, so its gap with that may be too wide."]}, "run_times": {"this_property": ["Our DFT code, r²SCAN+rVV10 single point with band energies, 6 runs (12 atoms, 80 k-points): from 14 s (bands at 53 k-points) to 39 s (bands at 238 k-points) on 16 vCPUs (Intel Xeon), summing to 3.0 min.", "BoltzTraP2, band interpolation and Boltzmann transport (12 atoms, 2 bands, 775 irreducible k-points): 26 s on 4 vCPUs (AMD EPYC).", "Together these used 50 vCPU-minutes."]}}